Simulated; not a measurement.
{"series": "Loss of Me from SiMeₙ(NMe2)₄₋ₙ as a radical, in the gas", "what_changes": "the number of Me ligands, n", "about": "These values are gathered from the members' own records, and the series may have further members that aren't given here. A pair of members is compared in the methods that have both. The methods disagree on it if two put it in opposite orders, each by more than any stated margin, and it's otherwise too close to tell if one is within that margin. Signs are counted likewise. A percentage is null where the mean size is within the margin. Agreement between methods doesn't show that they're right.", "quantities": [{"quantity": "the reaction's enthalpy at 298 K, in kJ/mol", "methods_and_checks": ["Single points, in Gaussian bases, on PBE0-D3(BJ) structures, with shared vibrational and spin–orbit terms. CCSD(T) is in a triple-zeta basis, with MP2's correction to quadruple zeta. A member may never have been made. The check that follows covers only the members that are marked as within it. On 36 measured main-group bond enthalpies (nearly all to H, halogens or alkyls, and none of them to Ga or In), ωB97M-V is off by a mean of 10 kJ/mol (3.1%), and passes the marks that were set beforehand."], "members": [{"member": "SiMe(NMe2)3", "note": "It's within the check.", "ωB97M-V": 397.6, "PBE0-D3(BJ)": 371.9, "r²SCAN-D4": 351.6, "ωB97M(2)": 393.0, "CCSD(T)": 385.3}, {"member": "SiMe2(NMe2)2", "note": "It's within the check.", "ωB97M-V": 394.1, "PBE0-D3(BJ)": 369.9, "r²SCAN-D4": 351.5, "ωB97M(2)": 390.3, "CCSD(T)": 381.8}, {"member": "SiMe3(NMe2)", "note": "It's within the check.", "ωB97M-V": 386.5, "PBE0-D3(BJ)": 363.5, "r²SCAN-D4": 346.2, "ωB97M(2)": 384.1, "CCSD(T)": 375.5}, {"member": "SiMe4", "note": "It's within the check.", "ωB97M-V": 395.7, "PBE0-D3(BJ)": 372.7, "r²SCAN-D4": 356.8, "ωB97M(2)": 393.4, "CCSD(T)": 384.4}], "agreement": {"margin": 4.0, "all methods": {"on_each_member's_sign": {"agree": 4, "disagree": 0}, "on_each_pair's_order": {"agree": 3, "disagree": 0, "too_close_to_tell": 3}}, "PBE0-D3(BJ) against ωB97M-V": {"on_each_member's_sign": {"agree": 4, "disagree": 0}, "on_each_pair's_order": {"agree": 3, "disagree": 0, "too_close_to_tell": 3}, "mean_difference": -24.0, "mean_absolute_difference_as_percent_of_the_mean_size": 6.1, "mean_absolute_difference_in_changes_between_members_as_percent_of_their_mean_size": 26.6}, "r²SCAN-D4 against ωB97M-V": {"on_each_member's_sign": {"agree": 4, "disagree": 0}, "on_each_pair's_order": {"agree": 3, "disagree": 0, "too_close_to_tell": 3}, "mean_difference": -42.0, "mean_absolute_difference_as_percent_of_the_mean_size": 10.7, "mean_absolute_difference_in_changes_between_members_as_percent_of_their_mean_size": 67.6}, "ωB97M(2) against ωB97M-V": {"on_each_member's_sign": {"agree": 4, "disagree": 0}, "on_each_pair's_order": {"agree": 3, "disagree": 0, "too_close_to_tell": 3}, "mean_difference": -3.28, "mean_absolute_difference_as_percent_of_the_mean_size": 0.8, "mean_absolute_difference_in_changes_between_members_as_percent_of_their_mean_size": 23.8}, "CCSD(T) against ωB97M-V": {"on_each_member's_sign": {"agree": 4, "disagree": 0}, "on_each_pair's_order": {"agree": 3, "disagree": 0, "too_close_to_tell": 3}, "mean_difference": -11.7, "mean_absolute_difference_as_percent_of_the_mean_size": 3.0, "mean_absolute_difference_in_changes_between_members_as_percent_of_their_mean_size": 14.0}}}, {"quantity": "the length of the bond that breaks, in Å", "methods_and_checks": ["Relaxed in PBE0-D3(BJ), in the DFT code. On 33 measured gas-phase bond lengths, PBE0-D3(BJ) is off by a mean of 0.009 Å (0.5%), and passes the marks that were set beforehand."], "members": [{"member": "SiMe(NMe2)3", "PBE0-D3(BJ)": 1.869}, {"member": "SiMe2(NMe2)2", "PBE0-D3(BJ)": 1.873}, {"member": "SiMe3(NMe2)", "PBE0-D3(BJ)": 1.878}, {"member": "SiMe4", "PBE0-D3(BJ)": 1.876}]}]}